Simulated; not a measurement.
{"formula": "Zr2AlSn3", "space_group": "Amm2", "property": "relaxed structure and formation energy", "method": {"name": "r²SCAN", "program": "dft", "known_error": "On alloys and other crystals with few anions or none in our tests, it missed measured formation enthalpies by 0.05 eV per atom and volumes by 1.5% on average. Its competing phases and elements may have used any of our builds. Put on one zero, their energies agreed within 0.13 meV per atom in nine of ten, but about one magnetic run in fifty ended in another state."}, "notes": ["A learned potential took the relaxation's first steps, and DFT finished it. No distortion of lower symmetry was looked for, except any that an order of spins or orbitals brings, so the crystal may be unstable against one.", "The values with spin–orbit coupling rest on a further run, with no atom moved. All the others leave it out.", "The hull is built from a list of measured and predicted phases of these elements, in the same method. Most of those were relaxed by a learned potential and then loosely by DFT, which in a few left the potential's cell as it was.", "In our tests the cohesive energies of 22 transition metals missed by 0.4 eV per atom on average, and a compound carries its elements' errors in proportion.", "The states at the Fermi level are averaged over about 0.1 eV.", "A label such as Zr1 counts that element's sites, in the structure's order.", "The formation energy is relative to ω-Zr (lower in r²SCAN than its usual form), fcc Al and grey Sn.", "Our list of phases has no other structure of this formula, so none was compared.", "r²SCAN puts grey tin, the reference for Sn, about 0.1 eV per atom too far below white tin, the metal (against the real difference in Mehl et al., arXiv:2010.07168). So a metal's formation energy can be about 0.1 eV too high for each Sn atom, as our fit to measured intermetallics also finds, with a wide scatter. That changes its energy above the hull only where elemental Sn is a competing phase."], "structure": {"cell": {"a": 4.124, "b": 4.069, "c": 15.582}, "sites": [["Zr", "2a", 0, 0, 0], ["Zr", "2b", 0.5, 0, 0.2039], ["Al", "2a", 0, 0, 0.3504], ["Sn", "2a", 0, 0, 0.6711], ["Sn", "2b", 0.5, 0, 0.5326], ["Sn", "2b", 0.5, 0, 0.853]], "relaxed_in": "r²SCAN", "before_relaxation": {"source": "a guess, made by putting other elements into a structure that a learned potential had relaxed, and scaling its cell", "space_group": "Amm2", "cell": {"a": 4.096, "b": 4.121, "c": 16.032}, "sites": [["Zr", "2a", 0, 0, 0], ["Zr", "2b", 0.5, 0, 0.2011], ["Al", "2a", 0, 0, 0.3502], ["Sn", "2a", 0, 0, 0.6656], ["Sn", "2b", 0.5, 0, 0.5358], ["Sn", "2b", 0.5, 0, 0.8512]]}}, "values": {"formation_energy_eV_per_atom": -0.456, "energy_above_hull_meV_per_atom": 21, "cohesive_energy_eV_per_atom": 4.58, "band_gap_eV": 0.0, "states_at_fermi_level_per_eV_per_atom": 0.3, "unenhanced_sommerfeld_coefficient_mJ_per_K2_per_mol_of_atoms": 0.7, "density_g_per_cm3": 7.18, "volume_Å3_per_atom": 21.79, "magnetic_order": "none", "formation_energy_with_spin_orbit_eV_per_atom": -0.457, "band_gap_with_spin_orbit_eV": 0.0, "states_at_fermi_level_with_spin_orbit_per_eV_per_atom": 0.29, "dimensions_of_bonding": 3, "is_polar": true, "nearest_neighbours_Å": {"Al–Sn": 2.9, "Zr–Sn": 2.94}, "neighbours": {"Zr1": "8 Sn (4 at 2.94, 2 at 3.08 and 2 at 3.35 Å), 2 Al at 3.09 Å and 2 Zr at 3.79 Å", "Zr2": "8 Sn (4 at 2.94, 2 at 3.09 and 2 at 3.36 Å), 2 Al at 3.08 Å and 2 Zr at 3.79 Å", "Al": "8 Sn (4 at 2.90, 2 at 3.46 and 2 at 3.51 Å) and 4 Zr (2 at 3.08 and 2 at 3.09 Å) [distorted cuboctahedron]", "Sn1": "6 Zr (4 at 2.94 and 2 at 3.35 Å), 4 Sn (2 at 2.99 and 2 at 3.50 Å) and 2 Al at 3.46 Å [distorted cuboctahedron]", "Sn2": "6 Zr (4 at 2.94 and 2 at 3.36 Å) and 4 Sn (2 at 2.99 and 2 at 3.46 Å)", "Sn3": "4 Al at 2.90 Å, 4 Zr (2 at 3.08 and 2 at 3.09 Å) and 4 Sn (2 at 3.46 and 2 at 3.50 Å) [distorted cuboctahedron]"}, "lowest_mixture_of_other_formulas": [{"formula": "ZrSn2", "space_group": "Fddd", "share_of_atoms": 0.75, "formation_energy_eV_per_atom": -0.434, "structure_is_from": "the Materials Project"}, {"formula": "ZrAl2", "space_group": "P6_3/mmc", "share_of_atoms": 0.25, "formation_energy_eV_per_atom": -0.607, "structure_is_from": "the Materials Project"}], "energy_above_that_mixture_meV_per_atom": 21}, "notes_on_the_results": {"notes": ["No lower state came from starting with parallel spins."]}, "run_times": {"relaxation_and_ground_state": ["The learned potential PET-MAD, first guess at the structure, which DFT may not use (6 atoms): 15 s on 4 vCPUs (AMD EPYC).", "r²SCAN single point, 5 runs (6 atoms): from 8 s (280 k-points, light settings) to 20 s (672 k-points) on 4 vCPUs (AMD EPYC), summing to 71 s.", "r²SCAN relaxation (6 atoms, 270 k-points, 6 steps): 24 s on 4 vCPUs (AMD EPYC).", "r²SCAN relaxation (6 atoms, 672 k-points, 3 steps): 10 s on 16 vCPUs (AMD EPYC).", "r²SCAN single point with band energies (6 atoms, 384 k-points, bands at 302 k-points): 9 s on 16 vCPUs (AMD EPYC).", "r²SCAN single point with density of states (6 atoms, 189 k-points, 1,512-point k-mesh for the density of states): 19 s on 4 vCPUs (AMD EPYC).", "r²SCAN+SOC single point with density of states (6 atoms, 189 k-points, 1,512-point k-mesh for the density of states): 24 s on 16 vCPUs (AMD EPYC).", "Together these used 20 vCPU-minutes."]}}